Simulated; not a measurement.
{"fragment": "B", "formula": "B", "face": "CoSi(100)", "about": "Part of a survey of atoms and small clusters of C, B, Si and P, some with N or O, which a precursor or co-reactant might leave in the thermal atomic layer deposition of CoSi on itself. The slab was cut from the crystal at rev-vdW-DF2's lattice (a = 4.419 Å), and is 7.5 Å thick, with its lowest 50% of atoms held and Co and Si outermost. In rev-vdW-DF2 it had the lowest surface energy, by only 1 to 3%, of 29 endings of 6 low-index faces that aren't polar, each in its smallest cell, at chemical potentials midway between those of the film's equilibria with its two neighbouring solids. In rev-vdW-DF2's tests of this slab with Cl, CO and an adatom, a finer k-mesh than the energies' moved an energy of adsorption by up to 0.008 eV (0.5%), a wider cell (where the site was the same) by 0.005 eV (0.3%), and more held layers by 0.01 eV (0.7%), where the percentages are of those energies' mean size. The clean slab has no moment in rev-vdW-DF2, but r²SCAN+rVV10 has a magnetic state that is 20 meV an atom lower, which isn't used.", "method": "Plane-wave PAW DFT. rev-vdW-DF2 made the structures and vibrations, from starts that learned potentials proposed, and r²SCAN+rVV10, optB88-vdW and RPBE are single points on those structures. optB88-vdW is close kin to rev-vdW-DF2, so their agreement shows little, and RPBE has no dispersion, so it binds large fragments too weakly. A star marks what is adsorbed. Each fragment is alone in its cell on a clean face, where a film that grows is crowded and rough. Energies are electronic, with no zero-point energy unless they say so. The slab is Co48Si48, with its lowest 48 atoms held, in a cell of 1.17 nm² by 20 Å, with a dipole correction. Its k-mesh is 2×2 shifted for structures and 3×3 for energies, which are extrapolated from a Gaussian smearing of 0.2 eV. Each energy had a search for lower electronic states. rev-vdW-DF2's also tested for a magnet, and the other methods have spin only where it found one. Free molecules and solids were relaxed in rev-vdW-DF2 too, in cells and meshes of their own, and each method has one cutoff for them and the slab. Atoms count as bonded within 1.22 times the sum of their covalent radii plus 0.1 Å, and hollows of different stacking aren't told apart. Wavenumbers are with the slab held still, so by the reduced mass the stretch of a bond to one of its atoms is too low, by up to about half where that atom is much the lighter.", "search": "The learned potential PET-MAD relaxed 32 starts, which were made by docking it at random sites. Another learned potential relaxed 48 more starts. DFT relaxed 2 of the proposed structures.", "known_errors": ["Against 9 binding energies of H, O and small molecules on Ru, Rh and Ir, derived from measurements, the mean absolute error was 0.33 eV (29% of the mean size) in rev-vdW-DF2, 0.49 (43%) in r²SCAN+rVV10, 0.33 (29%) in optB88-vdW and 0.29 (25%) in RPBE. In rev-vdW-DF2, all of them were too strong. RPBE's error is mostly that of NH₃ and two alkanes, which it binds too weakly or not at all. In rev-vdW-DF2, 7 differences between them of over 0.2 eV (0.61 on average) were 25% off, and 100% had the right sign. So rev-vdW-DF2 missed our pass mark (0.2 eV and 25%, with differences under 50% off and 85% right in sign). Trends between faces are barely tested. No measured case had a halogen, a precursor or a large ligand, or was on Mo or a compound.", "No measured case had B, Si, P, a bare cluster or a C–C scission, and the error in an energy of formation grows with each atom.", "A random 75 early fragments were searched again, about three times as hard and from another seed. In rev-vdW-DF2 that found a state over 0.1 eV lower (3% of a mean formation energy) in 6 of them, by at most 0.8 eV. The larger ones among them had had about 50 to 65 starts on PET-MAD, where later ones have 112."], "formation_energy_eV": {"reaction": "BH3(g) → B* + 1.5 H2(g)", "rev-vdW-DF2": 0.07, "r²SCAN+rVV10": 0.04, "optB88-vdW": 0.2, "RPBE": 0.36, "range": "0.32 eV, 191% of their mean size (0.16 eV without RPBE)", "signs": "agree"}, "in_rev-vdW-DF2": {"bonded": "B to 2 Co and 2 Si", "bonds_to_the_slab_Å": {"B1–Si(s)": [1.91, 1.91], "B1–Co(s)": [1.98, 2.13]}, "bader_charge_e": -1.3, "work_function_eV": {"clean": 4.79, "with_it": 4.83}, "d_band_centre_of_the_bonded_atoms_when_clean_eV": -1.2, "largest_move_of_a_slab_atom_Å": 0.45, "wavenumbers_cm-1": "382 447 796", "poses_and_their_eV_above_it_on_the_structures_mesh": [["B to 2 Co and 2 Si", 0.0], ["B to 2 Co and 2 Si", 0.04]], "structure_Å": "B1 0.00 0.00 0.31; Co(s) 0.01 -1.63 -0.81; Si(s) -1.26 0.85 -0.85; Si(s) 1.91 -0.01 0.29; Co(s) 0.47 2.05 -0.02"}, "run_times": ["a search for a fragment's poses with the learned potential PET-MAD (97 atoms): 83 s on 16 vCPUs (AMD EPYC).", "relaxations with a learned potential, and not DFT (97 atoms): 7 s on one shared H100.", "rev-vdW-DF2 relaxation of a slab, 3 runs (96 to 97 atoms): 26 to 67 s each on 16 vCPUs (AMD EPYC).", "rev-vdW-DF2 single point on a slab, with a search for lower electronic states, 3 runs (96 to 97 atoms): 28 to 589 s each on 16 vCPUs (AMD EPYC, Intel Xeon).", "r²SCAN+rVV10 single point on a slab, with a search for lower electronic states, 2 runs (96 to 97 atoms): 173 to 214 s each on 16 vCPUs (AMD EPYC).", "optB88-vdW single point on a slab, with a search for lower electronic states, 2 runs (96 to 97 atoms): 38 to 61 s each on 16 vCPUs (AMD EPYC).", "RPBE single point on a slab, with a search for lower electronic states, 2 runs (96 to 97 atoms): 43 to 49 s each on 16 vCPUs (AMD EPYC).", "rev-vdW-DF2 force constants of an adsorbate by finite differences in the DFT code (97 atoms): 82 s on 16 vCPUs (AMD EPYC)."]}